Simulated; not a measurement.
{"film": "amorphous In–Ga–Zn oxide (In:Ga:Zn = 4:2:3)", "defect": "one F in place of an O", "series": "F atoms in place of O in amorphous In–Ga–Zn oxide (In:Ga:Zn = 4:2:3), from site to site", "method": "Plane-wave PAW DFT in our DFT code, at the one k-point (¼, ¼, ¼) and at the film's own fixed lattice. r²SCAN found the structures, with the middle of a smooth cutoff at 330 eV in the searches and then at 540 eV. HSE06, DD-PBE0 and HISS are single points at those structures, at 510 eV. DD-PBE0 has 1/ε∞ = 0.267 of exact exchange, by the film's calculated ε∞, and HISS is a double range-separated hybrid. An even number of electrons was relaxed without spin, and then tested for a lower magnetic state in r²SCAN, but not in the hybrids. \"HSE06, relaxed\" is no single point, but has each structure converged again in HSE06. At each charge DFT relaxed starting structures about the site. Where a first round of those gave a form of the wanted sort, with an even number of electrons, a learned potential proposed more. The lowest form of that sort was taken, which needn't be the lowest in the cell. Where hops were searched, it then settled, step by step, into any lower minimum that it reaches with its charge kept, either over less than 0.2 eV or, if that minimum is no hop away, by a way no higher than its lowest hop. The film wasn't annealed about it. At +1 it's the ion F⁻ at the chosen O's site, or within 2.5 Å of it. At −1, r²SCAN searched for a form that traps two further electrons on metals, of which one lies within 4.2 Å of that site or of the ion. Where there is none, or the level (+1/−1) lies over the conduction edge, it's a shallow donor as far as this search shows, and any such trap is at most metastable. Its starts had the ion at or beside its site, so that form and level are for an ion that has had no time to diffuse away. Parting into a neutral vacancy and a distant ion is often lower, and is estimated apart, where both were calculated. That adds the vacancy's formation energy to that of the added ion that is its cell's lowest in r²SCAN, with no interaction or barrier. Charge 0 wasn't searched, since all three traps of one electron that we tested gave it to the band in a larger cell. A formation energy has the Fermi level at the same method's conduction edge, counts F from ½F₂ and O from ½O₂ at rest, and has Kumagai and Oba's correction for a charge's images. A level (q/q′) is the Fermi level at which those charges' lowest forms tie. Unless they say otherwise, levels are counted from the same method's conduction edge in the perfect cell, with its atoms at rest, so a positive one is in the band. The valence edge is that cell's highest filled level, and a level under it means that the holes would rather be in the band. Two charges' forms may lie at different places, and what is calculated from both then includes the energy of that move. The edges are from a 2×2×2 mesh through Γ. Electrons that spread over more than a quarter of the atoms are the band's, and give no value. Atoms' charges and spins, lengths and harmonic wavenumbers are r²SCAN's, the last with all but the defect's own atoms held. A free energy adds the ideal gases, those atoms' modes and an O₂'s spin states, less the chosen O's three modes for each O of the film that those atoms include or replace, and no other change in the film's vibrations or edges. To see whether the glass itself had relaxed, each of r²SCAN's forms was undone and relaxed, which can miss a gain. A form one hop away wasn't, and may include one. It's the end of a hop that was recorded, and others may end lower. In, Ga and Zn count as bonded to O, F or N within 2.65, 2.35 and 2.5 Å, and to Cl within 0.35 more. Two anions are bonded within 2.1 Å, or 2.3 with Cl. A metal's count of O leaves out an added O₂. Its bond to O is broken or made if it passes that length by 0.15 Å on both sides. Coordinates are in Å from the middle of the defect's anions, or from the O that has most of a lone hole, as are a form's distances to the chosen site and to other forms. The film's change leaves out any atom that is added or taken out, with its bonds.", "film's_making": "The film is modelled by 6 cubic, periodic and stoichiometric cells of 168 atoms, with no surface and no hydrogen of their own. A learned potential cooled each from a melt, at 10 K/ps from 1,900 to 700 K, at no pressure. 2 more of this film's cells were dropped for beginning to crystallise. r²SCAN relaxed the cells to zero pressure, though a cube keeps a shear stress of about 1 GPa, and aged them: it put a vacancy (neutral, and +2) or a proton at each O, or a hydride beside each metal atom, relaxed, undid that and relaxed again, and kept any form that was over 0.04 eV lower with no O–O or metal–metal bond. A wider search can still find lower ones. A sputtered or ALD film isn't made so, and its structure may differ.", "known_errors": "At 30 sites of ten such defects in three compositions, r²SCAN's search was repeated with up to twice the starts and other random shakes. Of their 55 forms, 51 kept their energy within 0.05 eV. The other four differed by 0.3 to 0.5 eV (20 to 35% of r²SCAN's mean gap), two each way, so a search can miss a lower form. The two that fell were among the five traps beside F or Cl, so the level (+1/−1) may well be too high, there by 0.15 eV. In cells four times as large, relaxed again in r²SCAN at the lower cutoff and with no new search, 55 formation energies moved by 0.13 eV, and 39 levels by 0.12 (root mean squares; both about 9% of that gap). Those of charged added O, of two holes and of two trapped electrons moved by up to 0.5. At the same structures, 16 r²SCAN levels differed in VASP by 0.04 eV, and 47 formation energies by 0.08 (root mean squares; 3 and 6% of that gap). From each method's conduction edge, 27 two-electron levels of added O, and of N, F or Cl in an O's place, lay on average 0.60 eV higher in r²SCAN than in the RPA with G₀W₀'s edge, and 0.42 higher in HSE06 (20 and 14% of G₀W₀'s gap). DD-PBE0's and HISS's differed from the RPA's by 2 and 4% of it (root mean squares).", "lab_check": "No energy or level of this defect in an amorphous film was compared with a measurement, so those and their trends with composition are unchecked. In crystals, the enthalpies of making ZnF₂ and GaF₃ from their metals' oxides and F₂, with O₂ given off, were compared with measured ones, at 298 K and with r²SCAN's harmonic modes. HSE06's were 2.5% off (0.05 eV for each F; a root mean square), within our bar of 0.2 eV, r²SCAN's and DD-PBE0's 3%, and HISS's 6%. In crystalline In₂O₃ and ZnO, r²SCAN's search found no form that traps further electrons. That agrees with measured films of In₂O₃ and (Mg,Zn)O, in which F is a shallow donor, though most of their F gives no carrier. HSE06's gap of amorphous InGaZnO₄ is 21% under measured ones, and DD-PBE0's and HISS's are 8 to 9% over.", "cell": {"atoms": "In32 Ga16 Zn24 O96", "side_Å": 12.96, "film's_density_g/cm³": 6.04}, "site": "cell 4, site 127 (In3Zn), an O that was chosen at random, apart from its cell's others", "that_O_in_the_perfect_film": {"its_metals_(and_how_many_O_each_has)": "Zn at 2.08 Å (5 O), In at 2.11 Å (6 O), In at 2.18 Å (6 O), In at 2.21 Å (6 O)", "Bader_charge_e": -1.29, "electron's_potential_energy_over_the_mean_at_O_eV": 0.21, "atoms_within_3.5_Å_of_it_xyz": "O 0.00 0.00 0.00; Zn -1.98 0.62 -0.04; In 1.98 0.72 0.01; In -0.11 -0.78 2.03; In 0.55 -1.87 -1.04; O -2.18 -1.07 1.15; O -0.15 -2.67 0.90; O 1.33 1.59 -2.01; O 2.53 -1.31 -0.54; O 2.05 -0.53 1.98; O -0.08 1.41 2.71; O -1.98 1.70 -1.67; Zn -0.33 2.70 -1.64; O -0.13 -1.19 -2.95; Ga 0.50 2.84 1.69; O 2.14 2.41 1.12; Ga -2.07 -2.79 0.37; O -2.59 1.80 1.52"}, "cell's_gap_eV": {"r²SCAN": 1.03, "HSE06": 2.09, "DD-PBE0": 2.94, "HISS": 3.02, "HSE06, relaxed": 2.14}, "calculated_static_permittivity_in_the_correction": 13.1, "charges": [{"charge": "+1", "starting_structures": "23", "it_is": "a fluoride ion", "its_anions": [{"atom": "F", "its_metals_(and_how_many_O_each_has)": "In at 2.16 Å (5 O), Zn at 2.29 Å (4 O), In at 2.34 Å (5 O), In at 2.38 Å (5 O)", "Bader_charge_e": -0.81}], "from_the_chosen_site_Å": 0.07, "film's_change": {"furthest_move": "Zn by 0.19 Å"}, "atoms_within_3.5_Å_xyz": "F 0.00 0.00 0.00; In 2.05 0.68 0.04; Zn -2.19 0.66 0.01; In -0.13 -0.87 2.16; In 0.58 -2.04 -1.08; O -2.15 -1.03 1.10; O -0.14 -2.63 0.89; O 1.31 1.50 -1.94; O 1.99 -0.56 1.96; O 2.46 -1.34 -0.55; O -0.14 1.29 2.68; O -1.94 1.58 -1.64; Zn -0.35 2.66 -1.62; O -0.16 -1.23 -2.87; Ga 0.42 2.75 1.69; O 2.07 2.38 1.10", "its_own_atoms'_wavenumbers_cm⁻¹": [380, 277, 203], "formation_energy_eV": {"r²SCAN": -1.33, "HSE06": -1.12, "DD-PBE0": -0.76, "HISS": -0.82, "HSE06, relaxed": -1.08}, "of_which_the_images'_correction_in_r²SCAN_eV": 0.12, "to_add_for_a_free_energy_eV": {"against": "1 bar of F₂ and 0.2 bar of O₂", "100 °C": -0.06, "250 °C": -0.09, "400 °C": -0.12}}, {"charge": "−1", "starting_structures": "47, of which 35 shared their charge with a band, or had no bond to hold it", "it_is": "a fluoride ion, with two electrons trapped near it", "its_anions": [{"atom": "F", "its_metals_(and_how_many_O_each_has)": "In at 2.14 Å (5 O), Zn at 2.20 Å (4 O), In at 2.23 Å (5 O)", "Bader_charge_e": -0.82}], "trapped_electrons": {"of_the_highest_filled_level": "In with 4 O has 29% (and gains 0.86 e), Zn with 4 O has 8% (and gains 0.15 e)", "closest_of_those_metals": "In–Zn at 2.91 Å, against 3.46 in the perfect film"}, "from_the_chosen_site_Å": 0.57, "film's_change": {"furthest_move": "O by 1.37 Å", "move_over_0.5_Å": "1 O", "bonds_broken": "1 In–O", "bonds_made": "2 In–O"}, "atoms_within_3.5_Å_xyz": "F 0.00 0.00 0.00; In 2.12 0.23 -0.21; Zn -2.17 0.26 -0.23; In -0.08 -1.31 1.80; O -2.10 -1.47 0.76; O -0.06 0.85 2.54; Ga 0.49 2.27 1.47; O 1.35 1.07 -2.17; O 2.05 -1.01 1.71; In 0.71 -2.26 -1.70; Zn -0.31 2.21 -1.90; O -1.92 1.14 -1.90; O 2.17 1.91 0.93; O -0.06 -3.01 0.45; O -0.34 3.14 0.03; O -2.57 1.38 1.38; O 2.58 -1.79 -0.75", "its_own_atoms'_wavenumbers_cm⁻¹": [396, 310, 157], "trapped_electrons'_Kohn–Sham_level_from_the_conduction_edge_eV": {"r²SCAN": 0.03, "HSE06": -0.43, "DD-PBE0": -1.17, "HISS": -0.8, "HSE06, relaxed": -0.6}, "formation_energy_eV": {"r²SCAN": 0.85, "HSE06": 0.78, "DD-PBE0": 0.44, "HISS": 0.65, "HSE06, relaxed": 0.74}, "of_which_the_images'_correction_in_r²SCAN_eV": 0.08, "to_add_for_a_free_energy_eV": {"against": "1 bar of F₂ and 0.2 bar of O₂", "100 °C": -0.07}}], "between_the_charges'_forms_in_r²SCAN_Å": {"+1 and −1": 0.5}, "levels_from_the_conduction_edge_eV": {"(+1/−1)": {"r²SCAN": 1.09, "HSE06": 0.95, "DD-PBE0": 0.6, "HISS": 0.73, "HSE06, relaxed": 0.91}}, "stablest_of_these_charges_at_the_conduction_edge,_before_any_hop": {"r²SCAN": "+1", "HSE06": "+1", "DD-PBE0": "+1", "HISS": "+1", "HSE06, relaxed": "+1"}, "those_methods_agree_on_it": true, "formation_energy_of_this_site's_bare_vacancy,_before_any_settling_elsewhere,_by_charge_eV": {"+2": {"r²SCAN": 3.28, "HSE06": 3.45, "DD-PBE0": 4.23, "HISS": 4.5, "HSE06, relaxed": 3.5}, "0": {"r²SCAN": 3.78, "HSE06": 3.6, "DD-PBE0": 3.68, "HISS": 4.14, "HSE06, relaxed": 3.57}}, "energy_of_filling_it_from_½F₂,_with_electrons_at_the_conduction_edge_eV": {"from charge 0 to +1": {"r²SCAN": -5.11, "HSE06": -4.72, "DD-PBE0": -4.45, "HISS": -4.95, "HSE06, relaxed": -4.65}, "from charge +2 to +1": {"r²SCAN": -4.61, "HSE06": -4.57, "DD-PBE0": -4.99, "HISS": -5.32, "HSE06, relaxed": -4.58}}, "if_it_parts_into_that_vacancy_and_a_distant_ion": {"added_ions_compared_in_this_cell": 2, "formation_energy_of_the_lowest_at_−1_eV": {"r²SCAN": -3.53, "HSE06": -3.48, "DD-PBE0": -3.88, "HISS": -4.13, "HSE06, relaxed": -3.5}, "its_sum_with_the_neutral_vacancy's_eV": {"r²SCAN": 0.24, "HSE06": 0.13, "DD-PBE0": -0.19, "HISS": 0.01, "HSE06, relaxed": 0.07}, "that_sum_over_the_searched_form_at_−1_eV": {"r²SCAN": -0.61, "HSE06": -0.65, "DD-PBE0": -0.63, "HISS": -0.64, "HSE06, relaxed": -0.67}, "level_(+1/−1)_with_that_sum,_from_the_conduction_edge_eV": {"r²SCAN": 0.79, "HSE06": 0.62, "DD-PBE0": 0.28, "HISS": 0.41, "HSE06, relaxed": 0.58}, "note": "The bare vacancy is shallow in r²SCAN, so the band may take its electrons."}, "notes": ["At charge −1, in r²SCAN, the highest filled level lies over the conduction edge or within 0.3 eV of it, so in a larger cell the band may take its electrons.", "In r²SCAN, HSE06, DD-PBE0, HISS and relaxed HSE06 it's a shallow donor here, unless the ion can leave its site behind, and this form at −1 is at most metastable."], "note_on_the_runs": "A run of rough relaxations has up to four, with the time of all and the steps of the longest.", "run_times": ["rough r²SCAN relaxations of a search, in our DFT code, 23 runs (168 atoms): 110 to 1,283 s each on 4 vCPUs (AMD EPYC, Intel Xeon).", "relaxations with a learned potential, and not DFT (168 atoms): 6 s on one shared H100.", "r²SCAN relaxation and single point, in our DFT code, 2 runs (168 atoms): 332 to 525 s each on 8 vCPUs (Intel Xeon).", "single points in HSE06, DD-PBE0, HISS, with the search for lower states, in our DFT code, 2 runs (168 atoms): 45 to 64 s each on one H100.", "HSE06 relaxation and single point, in our DFT code, 2 runs (168 atoms): 23 to 31 s each on one H100.", "r²SCAN force constants by finite differences, in our DFT code, 3 runs (168 atoms): 178 to 438 s each on 8 vCPUs (AMD EPYC, Intel Xeon).", "the molecule F₂ in each method, with its modes, in our DFT code (2 atoms): 270 s on 8 vCPUs (AMD EPYC).", "the molecule O₂ in each method, in our DFT code (2 atoms): 291 s on 8 vCPUs (AMD EPYC).", "rough r²SCAN relaxations of a search, in our DFT code (168 atoms): 78 s on 8 vCPUs (AMD EPYC).", "r²SCAN relaxation and single point, in our DFT code (168 atoms): 13 s on one H200.", "single points in HSE06, DD-PBE0, HISS, with the search for lower states, in our DFT code (168 atoms): 37 s on one H200.", "HSE06 relaxation and single point, in our DFT code (168 atoms): 28 s on one H200.", "single points in r²SCAN, HSE06, DD-PBE0, HISS, with the search for lower states, in our DFT code (168 atoms): 120 s on one H200.", "single points in HSE06, with the search for lower states, in our DFT code (168 atoms): 39 s on one H200."]}